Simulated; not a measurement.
{"formula": "Ca2Pd4AlGe3", "space_group": "P-4m2", "property": "Bader charges", "method": {"name": "r²SCAN, with Bader's analysis of the density", "program": "our DFT code", "known_error": "In our tests on over 100 crystals, our DFT code's and VASP's mean charges of an element differed by 0.01 e in the median, and by about 0.3 e at most, in perchlorates, where our DFT code's match a calculation with all the electrons."}, "notes": ["Sites are numbered by element in the order of the structure's list, and are given only where an element's atoms differ by 0.05 e or more.", "A Bader charge is not an oxidation state: in a salt it's usually smaller, and in an alloy it also counts how the atoms share the space.", "Our own script averages the atoms' charges, and gives any maximum of the density on a bond between two like atoms of a non-metal or metalloid to those atoms.", "Electrons between the atoms, as in an electride, count as an atom's unless the density has a maximum there."], "values": {"mean_charges_e": {"Ca": 1.44, "Pd": -1.05, "Al": 1.59, "Ge": -0.08}, "charges_of_unlike_sites_e": {"Pd1": -0.57, "Pd2": -0.57, "Pd3": -1.54, "Ge1": -0.15, "Ge2": -0.05}, "mean_basin_volumes_Å3": {"Ca": 13.8, "Pd": 23.1, "Al": 9.4, "Ge": 19.0}}, "structure": {"cell": {"a": 4.208, "c": 10.518}, "sites": [["Ca", "2g", 0, 0.5, 0.2482], ["Pd", "1a", 0, 0, 0], ["Pd", "1b", 0.5, 0.5, 0], ["Pd", "2g", 0, 0.5, 0.6345], ["Al", "1c", 0.5, 0.5, 0.5], ["Ge", "1d", 0, 0, 0.5], ["Ge", "2g", 0, 0.5, 0.8698]], "relaxed_in": "r²SCAN", "starting_structure": "a calculated one from the Alexandria database"}, "ground_state": {"method": "r²SCAN", "program": "our DFT code", "energy_above_hull_meV_per_atom": 60, "magnetic_order": "none"}, "run_times": {"this_property": ["Our DFT code, r²SCAN single point with Bader charges (10 atoms, 486 k-points): 43 s on 4 vCPUs (AMD EPYC)."]}}